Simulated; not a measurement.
{"formula": "RuSi", "space_group": "P2_13", "property": "phonon-limited carrier mobility", "of": {"carriers": "electrons"}, "method": {"name": "Iterated Boltzmann equation with all phonons and electron–phonon matrix elements in PBEsol at the structure given, dipoles and quadrupoles included, on bands that our own script fitted to HSE06's, with spin–orbit coupling in the bands but not in the permittivities", "program": "ABINIT 10.8.3, and our DFT code for HSE06's bands"}, "notes": ["The remaining notes are on the crystal's structure and ground state.", "In an intermetallic compound, boride, carbide or silicide of a transition metal, the gap in r²SCAN can be too wide as well as too narrow."], "caution": "Some of these results are doubtful; see the notes after them.", "structure": {"cell": {"a": 4.705}, "sites": [["Ru", "4a", 0.1205, 0.1205, 0.1205], ["Si", "4a", 0.4123, 0.4123, 0.4123]], "relaxed_in": "r²SCAN", "starting_structure": "a calculated one from the Materials Project"}, "values": {"drift_mobility_300K_cm2_per_V_s": 9.1, "weighted_mobility_300K_cm2_per_V_s": 540, "diffusion_coefficient_300K_cm2_per_s": 0.24, "momentum_relaxation_time_300K_fs": 11, "acoustic_branches_share_of_resistance_to_nearest_5_percent": 30, "conductivity_mass_300K_in_electron_masses": 2.1, "density_of_states_mass_of_all_valleys_300K_in_electron_masses": 15, "effective_density_of_states_300K_1e19_per_cm3": 150, "modelled_seebeck_coefficient_at_1e18_per_cm3_300K_microvolt_per_K": -760, "modelled_highest_power_factor_300K_microwatt_per_cm_K2": 36, "electronic_permittivity": 30.1, "static_permittivity": 45.9, "highest_phonon_energy_meV": 59}, "ground_state": {"method": "r²SCAN", "program": "our DFT code", "energy_above_hull_meV_per_atom": 0, "magnetic_order": "none"}, "notes_on_the_results": {"notes": ["The electrons lie in twelve valleys near k = (0.29, 0.25, 0) in the cell's reciprocal vectors. The valleys' places and number are PBEsol's.", "The permittivities are PBEsol's, with its gap widened by 0.53 eV, as much as HSE06 widens it between PBEsol's edges. 1/ε∞ − 1/ε₀, together with the polar phonons' energy, sets how strongly those of long wavelength scatter. At shorter wavelengths the scattering keeps more of PBEsol's own screening.", "The Seebeck coefficient and the power factor are from a model with these carriers alone, in which the conductivity is a power of the energy, fitted to the Boltzmann equation's solution. The power factor is the highest within the doping that the model covers, at about 9 × 10²⁰ per cm³. The model leaves out scattering by dopants, screening by their carriers, and phonon drag. In our tests on 19 samples of seven crystals, within the doping that it covers, it gave 0.3 to 1.4 times the measured Seebeck coefficients, and typically 0.8 times. It gave 1.2 to 6 times four measured power factors. With a third as many wavevectors the power factor is 17% lower.", "With PBEsol's own bands (conductivity mass 1.5 mₑ) and electronic permittivity (45.2), the mobility would be about 1.9 times as high. With a third as many wavevectors for the carriers, the mobility is 21% lower, so a finer mesh would probably raise it further.", "The electrons are scattered so strongly that they may be trapped as polarons and hop. Their mobility would then be far lower than this. PBEsol's direct gap at the edge is only 0.33 eV, so it mixes the valence and conduction states too much, which tends to make the mobility too high."], "on_the_method": {"known_error": "It leaves out defects, dopants, polarons and two-phonon scattering, and our tests, in which ten mobilities came out 0.7 to 3.2 times those measured, had no carriers as slow as these."}}, "run_times": {"this_property": ["ABINIT, PBEsol search for band valleys with its ground state (8 atoms, bands with spin–orbit coupling): 11 min on 32 vCPUs (AMD EPYC).", "ABINIT, PBEsol DFPT electron–phonon coupling with its ground state and iterative Boltzmann mobilities (8 atoms, 4×4×4 q-mesh, k-meshes up to 16×16×16 near the band edge, bands with spin–orbit coupling): 4.0 h on 60 vCPUs (AMD EPYC)."]}}